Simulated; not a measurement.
{"formula": "Ba7Rh(BO3)6", "space_group": "R-3", "property": "band gap", "method": {"name": "HSE06, without phonons or spin–orbit coupling", "program": "dft", "known_error": "In our one test on a magnet of a 4d or 5d metal HSE06's gap was about 2 eV wider than the measured one, and in 44 magnetic insulators of 3d metals it missed by 0.7 eV on average."}, "notes": ["The least direct gap is taken within one spin.", "An atomic sphere holds only a third to three quarters of a 4d or 5d ion's spin.", "Coordinates of k are in the reciprocal axes of the conventional cell.", "The remaining notes are on the crystal's structure and ground state.", "r²SCAN can choose the wrong magnetic order, or give one to a crystal that really has none."], "caution": "Some of these results are doubtful; see the notes after them.", "structure": {"cell": {"a": 13.04, "c": 9.56}, "sites": [["Ba", "3a", 0, 0, 0], ["Ba", "18f", 0.0374, 0.4688, 0.2999], ["Rh", "3b", 0, 0, 0.5], ["B", "18f", 0.0575, 0.1885, 0.2538], ["O", "18f", 0.0086, 0.2535, 0.2058], ["O", "18f", 0.0313, 0.1474, 0.3937], ["O", "18f", 0.035, 0.8653, 0.1772]], "relaxed_in": "r²SCAN", "starting_structure": "a guess, made by putting other elements into another crystal's structure, and relaxing or resizing it with learned potentials"}, "values": {"band_gap_eV": 1.76, "gap_type": "indirect, but nearly direct", "valence_top_at": "zone-boundary point k = (0.5, 0, 0.5)", "conduction_bottom_at": "zone-boundary point k = (0, 1, 0.5)", "least_direct_gap_eV": 1.77, "least_direct_gap_at": "zone-boundary point k = (0.5, 0, 0.5)", "sizes_of_the_largest_moments_within_atomic_spheres_μB": {"Rh": 0.58}}, "ground_state": {"method": "r²SCAN", "program": "dft", "energy_above_hull_meV_per_atom": 0, "band_gap_eV": 0.45, "magnetic_order": "ferromagnetic", "kind_of_order_is_decided_in_this_method": false}, "notes_on_the_results": {"notes": ["Both edges belong to the minority spin.", "HSE06 can hold up moments and open a false gap in a compound of a 4d or 5d metal that is really a metal, as many ruthenates and molybdates are.", "The remaining notes are on the crystal's structure and ground state.", "The magnetic order is undecided, since the lowest states are too close to rank with confidence. The spins lie 8.1 Å or more apart and hardly couple, so they would be paramagnetic at all but the lowest temperatures.", "A distortion to a lower symmetry strains the crystal by up to 0.7% and shifts atoms by up to 0.05 Å, which is averaged out in the structure that is given.", "The ground state leaves out spin–orbit coupling, which is strong on Rh, and can change or remove the moments, and with them the order and any gap."]}, "run_times": {"this_property": ["HSE06 single point with band energies (32 atoms, 3×3×3 k-mesh, bands at 8 k-points, spin-polarised): 94 s on 32 vCPUs (AMD EPYC)."]}}